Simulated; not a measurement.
{"material": "amorphous As₃₆Te₆₄", "family": "selector and phase-change alloys", "design": {"base": "Te", "second": "As", "second_percent": 36, "third": null, "third_percent": 0, "fourth": null, "fourth_percent": 0}, "nominal_atomic_percent": {"As": 36.0, "Te": 64.0}, "method": "One cell of this glass, which learned potentials quenched from the melt and DFT then relaxed. One cell's values scatter about the glass's. The melts were cooled under a load, which was chosen to bring six trial glasses near their measured densities. So fast a quench leaves more disorder than a real glass has, and the composition may really crystallise or unmix. VASP then calculated the cells in r²SCAN+rVV10 at one k-point, without spin. A cell counts as relaxed if no force is over 0.15 eV/Å. A learned potential proposes how the ions follow a strain or a field, and directions in which it slides are pinned. That can leave one cell's modulus a fifth too high. The moduli are Voigt's averages, an upper bound. Neighbours are counted within 0.4 Å of the sum of their covalent radii but not across four-membered rings, and their means are over the atoms. The mean bond length averages each kind of bond's median. The formation energy is from the elements' crystals and molecules, whose runs had their own cutoff and k-meshes, with no correction. The electrons' responses are plain r²SCAN's. The spectrum is of independent electrons on a finer mesh, with the empty bands raised by HSE06's shift. Tauc's line is fitted where α is 100,000 to 400,000 per cm. The index is at 1550 nm, from that spectrum alone. The index leaves out the defects' absorption, below the Tauc gap or under 0.25 eV in r²SCAN. A nearly gapless cell's index can be a fifth from the others'.", "check_against_measurements": {"summary": "Against measurements on chalcogenide films and glasses, this method's mean error, and its root-mean-square error in a change, were: density 3% low and 4% (32 cases, and 1 with no value); Young's modulus 14% low and 20% (32 cases); index 7% high and 11% (18 cases); dielectric constant κ 4% high and 24% (8 cases, and 2 with no value); Tauc gap 22% low and 29% (27 cases). Over amorphous materials of all sorts, they were 1% high and 2% for 50 bond lengths, and 1% high and 13% for 53 coordination numbers. Between like materials the Tauc gap did no better than predicting no change. There were too few cases to judge dielectric constant κ. No formation energy or thermal conductivity was compared.", "properties": {"density": {"bar": "met", "least_change_taken_as_resolved": "10%"}, "Young's modulus": {"bar": "missed, with an error in a change of 20%, against a bar of 13% and 44% for predicting no change", "least_change_taken_as_resolved": "22%"}, "refractive index": {"bar": "missed, with an error in a change of 11%, against a bar of 3.5% and 22% for predicting no change", "least_change_taken_as_resolved": "13%"}, "mean bond length": {"bar": "missed, with an error in a change of 2.7% among films, against a bar of 2% and 22% for predicting no change", "least_change_taken_as_resolved": "4%"}, "mean coordination number": {"bar": "missed, with an error in a change of 13% (15% among films), against a bar of 10% and 69% for predicting no change", "least_change_taken_as_resolved": "17%"}}, "failed": {"Tauc gap, between like materials": "an error in a change of 29%, against a bar of 9% and 24% for predicting no change"}}, "atoms_in_the_cell": {"As": 36, "Te": 64}, "density_g_per_cm3": 5.373, "youngs_modulus_gpa": 17.462, "mean_coordination": 2.46, "mean_bond_length_angstrom": 2.69, "formation_energy_ev_per_atom": 0.116, "refractive_index": 4.426, "tauc_gap_ev": 0.732, "bulk_modulus_gpa": 15.934, "shear_modulus_gpa": 6.628, "hse06_gap_between_levels_at_gamma_ev": 0.891, "failures": ["It gave no response to a field. The electrons didn't reach self-consistency."], "structure_from_the_learned_potential": {"cubic_cell_side_angstrom": 14.77, "positions_angstrom": {"As": [[0.655, 10.943, 4.716], [1.937, 1.669, 12.043], [9.868, 8.518, 13.391], [12.227, 7.138, 10.538], [6.602, 14.135, 6.616], [7.672, 9.635, 6.964], [9.262, 6.479, 14.698], [4.318, 4.91, 1.843], [12.804, 8.83, 0.884], [1.36, 7.297, 3.412], [0.843, 3.582, 8.985], [13.833, 7.933, 6.218], [11.463, 4.06, 5.321], [14.301, 8.881, 3.96], [12.747, 1.695, 8.739], [3.172, 1.845, 3.641], [5.337, 11.052, 1.533], [13.284, 1.224, 4.488], [3.204, 8.884, 2.888], [9.068, 3.551, 8.389], [9.746, 5.896, 7.973], [12.16, 0.205, 2.506], [8.204, 2.016, 14.728], [1.912, 1.454, 9.562], [10.326, 0.582, 6.227], [4.844, 10.005, 14.084], [8.111, 2.15, 11.211], [1.593, 10.401, 1.769], [5.931, 12.193, 7.99], [8.968, 10.744, 9.819], [9.685, 5.765, 5.516], [3.052, 4.302, 3.934], [14.758, 10.332, 11.461], [10.045, 4.912, 12.948], [5.22, 6.924, 5.335], [12.342, 8.443, 13.278]], "Te": [[8.461, 2.542, 6.047], [10.294, 9.42, 7.344], [1.506, 6.874, 6.814], [12.271, 5.343, 8.628], [4.877, 4.379, 5.81], [0.762, 0.502, 3.286], [1.005, 2.995, 6.446], [3.096, 1.035, 6.181], [0.862, 6.534, 0.907], [3.105, 4.799, 9.45], [0.819, 8.011, 10.573], [7.829, 13.104, 9.629], [13.266, 13.763, 5.931], [3.057, 4.084, 12.156], [14.355, 13.978, 12.317], [12.797, 11.093, 9.861], [14.361, 2.734, 14.382], [6.06, 1.477, 3.349], [11.735, 0.025, 12.227], [6.958, 12.875, 0.583], [9.566, 0.787, 2.927], [3.918, 13.578, 8.744], [14.614, 14.63, 9.134], [8.503, 12.816, 3.163], [10.733, 2.83, 14.468], [5.669, 7.526, 14.36], [12.315, 12.571, 3.497], [4.112, 0.098, 12.366], [8.208, 0.079, 12.834], [10.803, 3.524, 2.758], [7.141, 3.8, 13.057], [11.132, 6.565, 1.762], [2.736, 12.479, 12.97], [6.633, 4.3, 9.111], [3.198, 2.886, 0.58], [5.123, 0.791, 0.658], [5.947, 1.682, 9.773], [2.489, 8.838, 8.493], [13.699, 5.36, 4.832], [9.597, 7.424, 10.937], [6.928, 11.057, 12.784], [2.073, 11.729, 10.275], [14.137, 10.643, 6.967], [3.176, 10.207, 5.136], [14.446, 4.064, 2.098], [6.817, 4.216, 2.234], [7.044, 7.163, 3.406], [10.418, 9.616, 1.636], [4.547, 7.501, 11.852], [10.821, 8.072, 4.973], [12.27, 2.573, 11.176], [6.574, 9.239, 10.649], [12.725, 5.816, 12.873], [0.243, 0.118, 0.381], [9.005, 13.022, 6.017], [10.667, 11.359, 11.717], [7.054, 9.856, 4.44], [5.093, 13.654, 4.554], [6.616, 7.264, 7.568], [1.693, 9.181, 14.241], [10.992, 12.315, 0.66], [13.402, 11.331, 14.466], [10.631, 0.102, 8.818], [3.136, 12.532, 1.525]]}}, "structure_relaxed_by_dft": {"cubic_cell_side_angstrom": 14.973, "positions_angstrom": {"As": [[0.848, 11.258, 4.738], [1.395, 1.734, 12.45], [9.853, 8.526, 13.259], [12.34, 7.234, 10.428], [6.686, 14.498, 6.701], [7.954, 9.979, 6.633], [9.239, 6.485, 14.585], [4.517, 5.033, 1.966], [12.435, 8.537, 0.911], [1.712, 7.627, 3.431], [0.566, 3.518, 9.279], [14.572, 8.259, 6.426], [12.01, 4.128, 5.411], [14.781, 9.091, 4.044], [12.804, 1.658, 9.169], [3.416, 2.066, 3.895], [5.221, 11.445, 1.374], [13.355, 0.893, 4.706], [3.454, 9.263, 2.787], [9.288, 3.816, 8.479], [10.052, 6.084, 7.773], [12.178, 14.61, 2.887], [8.148, 1.971, 14.65], [1.67, 1.406, 9.969], [10.517, 0.59, 6.378], [4.871, 10.373, 14.085], [7.847, 2.12, 10.923], [1.667, 10.657, 1.819], [6.014, 12.57, 8.091], [9.112, 10.341, 9.775], [10.011, 5.621, 5.338], [3.453, 4.508, 4.217], [14.864, 10.334, 11.358], [9.961, 4.85, 12.864], [5.455, 7.077, 5.511], [12.346, 8.456, 13.385]], "Te": [[8.79, 2.616, 6.171], [10.594, 9.487, 6.818], [1.885, 6.922, 6.938], [12.549, 5.472, 8.454], [5.244, 4.528, 6.136], [0.581, 0.445, 3.262], [0.844, 3.06, 6.723], [2.963, 1.126, 6.351], [1.034, 6.892, 0.972], [2.758, 4.832, 9.926], [0.942, 7.885, 10.86], [8.17, 12.832, 9.58], [13.596, 13.707, 6.274], [2.897, 3.913, 12.578], [14.017, 13.532, 12.483], [12.982, 10.927, 9.514], [14.327, 3.485, 0.293], [6.053, 1.465, 3.454], [11.461, 14.684, 12.376], [6.915, 13.312, 0.588], [9.775, 0.881, 3.037], [4.529, 14.034, 9.686], [14.616, 14.713, 9.534], [8.383, 13.204, 3.224], [10.604, 2.979, 14.679], [6.102, 8.073, 14.725], [12.228, 12.358, 4.181], [3.57, 0.248, 12.837], [8.071, 0.127, 12.693], [11.616, 3.117, 3.014], [7.226, 3.815, 12.929], [11.244, 6.229, 1.364], [2.492, 12.627, 13.247], [6.891, 4.599, 9.248], [3.126, 3.041, 0.848], [4.958, 0.838, 0.765], [5.681, 1.697, 9.472], [2.838, 8.517, 8.929], [13.581, 5.887, 4.167], [9.724, 7.298, 10.786], [7.001, 11.626, 13.125], [2.028, 11.711, 10.583], [0.254, 10.662, 7.275], [3.376, 10.498, 5.063], [0.456, 4.267, 2.692], [6.919, 4.071, 2.18], [7.188, 7.124, 3.513], [10.124, 9.773, 1.097], [5.935, 7.442, 12.057], [11.003, 7.983, 4.558], [12.293, 2.26, 11.702], [6.593, 9.879, 10.804], [12.798, 5.924, 12.771], [14.722, 0.66, 0.672], [9.038, 13.326, 6.01], [10.867, 11.237, 11.504], [7.194, 9.858, 4.131], [5.006, 13.921, 4.807], [7.08, 7.634, 7.529], [1.718, 9.347, 14.507], [11.141, 12.439, 0.949], [13.698, 12.062, 0.058], [10.693, 0.089, 8.982], [3.033, 12.914, 1.491]]}}, "run_times": ["melt and quench on a learned NEP in LAMMPS, and an anneal on PET-MAD-S 1.6, 6 runs (100 atoms): 702 to 1,044 s each on 4 vCPUs (AMD EPYC, Intel Xeon).", "r²SCAN+rVV10 relaxation in VASP, 6 runs (100 atoms): 787 to 3,357 s each on 16 vCPUs (AMD EPYC, Intel Xeon).", "a step, with no result, 4 runs: 72 to 11,800 s each on 16 vCPUs (AMD EPYC, Intel Xeon).", "r²SCAN+rVV10 elastic constants in VASP, 6 runs (100 atoms): 1,060 to 2,165 s each on 16 vCPUs (AMD EPYC).", "HSE06 levels in VASP, 4 runs (100 atoms): 165 to 274 s each on 16 vCPUs (AMD EPYC, Intel Xeon).", "r²SCAN optical spectrum in VASP, 4 runs (100 atoms): 410 to 844 s each on 16 vCPUs (AMD EPYC, Intel Xeon)."]}